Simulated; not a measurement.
{"formula": "CaLaCo4Ge4", "space_group": "P4/mmm", "property": "magnetic moments under pressure", "method": {"name": "r²SCAN, from cells of slightly less and more volume with the shape and atoms relaxed, at 0 K", "program": "dft", "known_error": "In our tests of r²SCAN on three strongly magnetic metals, the net moment's fall with pressure was within 12% of the measured one in two of them, but three times too small in YFe₂, and in 29 crystals whose d ln m/d ln V was 1 or more, another meta-GGA found no magnetic order in half, and typically differed by a factor of two in the rest."}, "notes": ["The remaining notes are on the crystal's structure and ground state.", "r²SCAN puts the magnetic metals Cr, Fe and Co too low in energy beside many of their compounds, so one that has been made can seem unstable, most of all where that element is among its competing phases.", "r²SCAN can give a metal moments that are too large, or that the real one lacks, and can choose the wrong order."], "caution": "The crystal's structure or ground state is in some doubt; see the notes after the results.", "values": {"log_moment_slope_with_log_volume": 2.98, "hydrostatic_bulk_modulus_GPa": 95.1}, "structure": {"cell": {"a": 4.078, "c": 10.123}, "sites": [["Ca", "1a", 0, 0, 0], ["La", "1d", 0.5, 0.5, 0.5], ["Co", "4i", 0, 0.5, 0.2473], ["Ge", "2g", 0, 0, 0.3599], ["Ge", "2h", 0.5, 0.5, 0.1334]], "relaxed_in": "r²SCAN", "starting_structure": "a calculated one, made by putting other elements into a structure from the Materials Project or the Crystallography Open Database and relaxing it with the learned potential PET-OMat"}, "ground_state": {"method": "r²SCAN", "program": "dft", "energy_above_hull_meV_per_atom": 8, "magnetic_order": "antiferromagnetic"}, "notes_on_the_results": {"notes": ["With 2% less and more volume (steps of 0.02 in ln V), and the shape and atoms relaxed, in the same magnetic order, the pressure changes by +2.00 and −1.80 GPa, which is a bulk modulus of 95.1 GPa. Each 1% of volume changes a by 0.31% and c by 0.38%.", "The integral of the spin density's size, which is 0.48 μB per atom, changes by −6.04% when squeezed and by +5.86% when stretched, so d ln m/d ln V is 2.98.", "The remaining notes are on the crystal's structure and ground state.", "In its magnetic order, a distortion strains the crystal by up to 1.2%, which is averaged out in the structure that is given."]}, "run_times": {"this_property": ["r²SCAN relaxation in a fixed cell, 8 runs (20 atoms, 288 k-points, spin-polarised, 3 steps): 49 to 90 s each on 16 vCPUs, summing to 8.0 min."]}}